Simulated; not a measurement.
{"formula": "BaFeAl3", "space_group": "Pm-3m", "property": "electric field gradients and quadrupole couplings", "method": {"name": "r²SCAN", "program": "dft", "known_error": "In our tests on 74 crystals, none a known magnet or with a U, 83 quadrupole couplings lay typically 10% from the measured ones, but small ones can be far off, and in four salts with nearly degenerate d orbitals Fe's Mössbauer splittings were mostly 1.6 to 3 times too large."}, "notes": ["The gradients are for atoms at rest. Vzz is the tensor's principal value of largest size. A coupling is the size of eQVzz/h, for the isotope's tabulated quadrupole moment Q (Stone, IAEA, INDC(NDS)-0833, 2021).", "The gradients are those of the magnetic state, whose order, uneven filling of the orbitals or slight distortion can give a site a gradient or an asymmetry that the structure's symmetry forbids. Where it makes a site's atoms differ, the largest is given. An NQR line leaves out the hyperfine field of that order, which would split it.", "The remaining notes are on the crystal's structure and ground state.", "r²SCAN puts the magnetic metals Cr, Fe and Co too low in energy beside many of their compounds, so one that has been made can seem unstable, most of all where that element is among its competing phases.", "r²SCAN can give a metal moments that are too large, or that the real one lacks, and can choose the wrong order."], "structure": {"cell": {"a": 4.727}, "sites": [["Ba", "1a", 0, 0, 0], ["Fe", "1b", 0.5, 0.5, 0.5], ["Al", "3c", 0, 0.5, 0.5]], "relaxed_in": "r²SCAN", "starting_structure": "a calculated one from the Alexandria database"}, "values": {"sites": {"Ba": {"Vzz_1e21_V_per_m2": 0.0}, "Fe": {"Vzz_1e21_V_per_m2": 0.0}, "Al": {"Vzz_1e21_V_per_m2": -5.49, "asymmetry": 0.0, "Vzz_axis": "along ⟨100⟩ (towards a neighbouring Fe)", "isotope": "27Al", "quadrupole_coupling_size_MHz": 19.5, "highest_NQR_line_MHz": 5.84}}}, "ground_state": {"method": "r²SCAN", "program": "dft", "energy_above_hull_meV_per_atom": 108, "magnetic_order": "antiferromagnetic"}, "notes_on_the_results": {"notes": ["Among the atoms of Al, Vzz lies along 3 different directions.", "By Löwdin's projections, Al's p orbital along the axis of Vzz holds 0.84 electrons, and the two across it 0.59 each on average. These counts move charge from anions to cations, so they compare only between sites with like neighbours, and to about 0.03 electron. In our tests such counts followed large changes of a gradient, but not always those of about 10%."]}, "run_times": {"this_property": ["r²SCAN single point with electric field gradients, 2 runs (10 atoms, spin-polarised): 12 s (1,024 k-points) and 16 s (12×12×12 k-mesh) on 16 vCPUs (AMD EPYC).", "r²SCAN single point (10 atoms, 432 k-points, spin-polarised): 18 s on 4 vCPUs (AMD EPYC).", "Together these used 8.7 vCPU-minutes."]}}